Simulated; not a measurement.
{"formula": "SnO", "space_group": "Pmn2_1", "property": "surface energy and band edges", "of": {"face": "(0 1 0)", "termination": "Sn, with O at 0.71 Å beneath it as cut"}, "method": {"name": "r²SCAN+rVV10 on a slab, with HSE06 for the band edges that are marked so", "program": "dft", "known_error": "In our tests on ten faces, ionisation energies were on average 0.4 eV off in HSE06 and 0.8 in r²SCAN, and up to 1.1 and 1.7 too low (MgO), and seven faces' affinities 0.3 and 0.4 eV off on average, and up to 0.9 and 1.2; the surface energy is untested."}, "notes": ["Layers, chains or molecules can stay where the learned potential left them, with forces under the limit, so the outer atoms' moves are unsure.", "The cut breaks no bond between nearest neighbours.", "The slab is bare and stoichiometric. A learned potential (PET-OMat) chose its cut and starting positions, from which r²SCAN+rVV10 relaxed it, with its middle held. A reconstruction may have been missed.", "The values leave out spin–orbit coupling.", "The remaining notes are on the crystal's structure and ground state.", "A real form can lie above another if it is made at high pressure or temperature. DFT can also misrank two forms, as r²SCAN puts rutile above anatase, and hcp Co above bcc.", "The gap in r²SCAN+rVV10 is typically 20 to 30% too narrow, by our tests."], "caution": "The crystal's structure or ground state is in some doubt; see the notes after the results.", "values": {"surface_energy_J_per_m2": 0.19, "cleavage_energy_meV_per_A2": 24.2, "ionisation_energy_eV": 5.1, "electron_affinity_eV": 3.44, "ionisation_energy_hse06_eV": 5.3, "electron_affinity_hse06_eV": 3.21, "gap_at_face_eV": 1.66, "tensile_surface_stress_averaged_over_directions_N_per_m": -0.1, "outer_atoms_move_out_from_slab_middle_A": {"Sn": 0.02}}, "measured": ["Measured on SnO (P4/nmm): electron affinity 3.8 eV (printed film about 4 nm thick, UPS).", "Measured on SnO (P4/nmm): ionisation energy 4.65 eV (film, p-type, measured in air, photoelectron spectroscopy in air)."], "structure": {"cell": {"a": 3.303, "b": 5.757, "c": 4.001}, "sites": [["Sn", "2a", 0, 0.2295, 0], ["O", "2a", 0, 0.8936, 0.2156]], "relaxed_in": "r²SCAN+rVV10", "starting_structure": "a calculated one from the Materials Project", "slab": {"atoms": 20, "thickness_A": 28.8, "surface_cell": {"a": 3.3, "b": 4.0, "gamma": 90.0}}}, "ground_state": {"method": "r²SCAN+rVV10", "program": "dft", "energy_above_hull_meV_per_atom": 130, "magnetic_order": "none"}, "notes_on_the_results": {"notes": ["The remaining notes are on the crystal's structure and ground state.", "Another structure of this formula, a measured one (COD 1100021) in space group P4/nmm, lies 91 meV per atom below the crystal."]}, "run_times": {"this_property": ["The learned potential PET-OMat, first guess at the structure, which DFT may not use (4 atoms): 11 s on 4 vCPUs (AMD EPYC).", "The learned potential PET-OMat, screening and relaxations of candidate slabs, 3 runs (at most 128 atoms): from 42 s (1 face) to 2.2 min (14 faces) on 16 vCPUs (Intel Xeon), summing to 3.9 min.", "r²SCAN+rVV10 relaxation in a fixed cell, 8 runs (cell with vacuum): from 11 s (20 atoms, 20 k-points, 2 steps) to 50 s (48 atoms, 8 k-points, 5 steps) on 16 vCPUs (AMD EPYC), summing to 5.0 min.", "r²SCAN+rVV10 single point, 9 runs: from 7 s (4 atoms, 175 k-points) to 43 s (32 atoms, 6 k-points, cell with vacuum) on 4 vCPUs (AMD EPYC), summing to 3.6 min.", "r²SCAN+rVV10 single point, 6 runs (cell with vacuum): from 17 s (28 atoms, 15 k-points) to 38 s (48 atoms, 10 k-points) on 16 vCPUs (AMD EPYC), summing to 2.5 min.", "r²SCAN+rVV10 single point with band energies, 4 runs (cell with vacuum): from 28 s (20 atoms, 35 k-points, bands at 44 k-points) to 59 s (48 atoms, 10 k-points, bands at 21 k-points) on 16 vCPUs (AMD EPYC), summing to 3.2 min.", "r²SCAN+rVV10 single point with band energies, 2 runs (4 atoms, bands at 1 k-point): 6 s (120 k-points) and 6 s (108 k-points) on 4 vCPUs (AMD EPYC).", "HSE06 single point with band energies (4 atoms, 120 k-points, bands at 5 k-points): 13 s on 16 vCPUs (AMD EPYC).", "HSE06 single point, 4 runs (cell with vacuum): from 44 s (16 atoms, 12 k-points) to 13 min (32 atoms, 6 k-points) on 16 vCPUs (AMD EPYC), summing to 25 min.", "Together these used 11 vCPU-hours.", "These runs were for 4 cuts of its faces together."]}}